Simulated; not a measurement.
{"formula": "La2Cu4AlSn3", "space_group": "P-4m2", "property": "electric field gradients and quadrupole couplings", "method": {"name": "r²SCAN", "program": "dft", "known_error": "In our tests on 74 crystals, 83 quadrupole couplings of various elements lay typically 10% from the measured ones, and within 25% four times in five, though small ones can be far off."}, "notes": ["The gradients are for atoms at rest. Vzz is the tensor's principal value of largest size. A coupling is the size of eQVzz/h, for the isotope's tabulated quadrupole moment Q (Stone, IAEA, INDC(NDS)-0833, 2021). A site's number counts its element's sites in the structure's order.", "Spin–orbit coupling is left out, which can move the gradients at and beside Sn. In our tests it moved some heavy elements' by next to nothing, and Bi's in Bi₂Se₃ by over half."], "caution": "Some of these results are doubtful; see the notes after them.", "structure": {"cell": {"a": 4.4, "c": 10.667}, "sites": [["La", "2g", 0, 0.5, 0.246], ["Cu", "1a", 0, 0, 0], ["Cu", "1b", 0.5, 0.5, 0], ["Cu", "2g", 0, 0.5, 0.6281], ["Al", "1c", 0.5, 0.5, 0.5], ["Sn", "1d", 0, 0, 0.5], ["Sn", "2g", 0, 0.5, 0.8698]], "relaxed_in": "r²SCAN", "starting_structure": "a calculated one from the Alexandria database"}, "values": {"sites": {"La": {"Vzz_1e21_V_per_m2": 5.34, "asymmetry": 0.58, "isotope": "139La", "quadrupole_coupling_size_MHz": 26.6, "highest_NQR_line_MHz": 5.5}, "Cu1": {"Vzz_1e21_V_per_m2": -1.27, "asymmetry": 0.0, "Vzz_axis": "along c", "isotope": "63Cu", "quadrupole_coupling_size_MHz": 6.74, "highest_NQR_line_MHz": 3.37}, "Cu2": {"Vzz_1e21_V_per_m2": -1.27, "asymmetry": 0.0, "Vzz_axis": "along c", "isotope": "63Cu", "quadrupole_coupling_size_MHz": 6.78, "highest_NQR_line_MHz": 3.39}, "Cu3": {"Vzz_1e21_V_per_m2": 0.15, "asymmetry": 0.52, "Vzz_axis": "along c (towards a neighbouring Sn)", "isotope": "63Cu", "quadrupole_coupling_size_MHz": 0.807, "highest_NQR_line_MHz": 0.421}, "Al": {"Vzz_1e21_V_per_m2": -2.53, "asymmetry": 0.0, "isotope": "27Al", "quadrupole_coupling_size_MHz": 8.98, "highest_NQR_line_MHz": 2.69}, "Sn1": {"Vzz_1e21_V_per_m2": -14.0, "asymmetry": 0.0}, "Sn2": {"Vzz_1e21_V_per_m2": 3.96, "asymmetry": 0.1}}}, "ground_state": {"method": "r²SCAN", "program": "dft", "energy_above_hull_meV_per_atom": 13, "magnetic_order": "none"}, "notes_on_the_results": {"notes": ["At Cu3, a coarser mesh of k-points changes the gradient by 21%.", "By Löwdin's projections, Cu1's d orbitals hold 9.73 electrons, and dxy + dx²−y² − (dxz + dyz)/2 − dz² is +0.02, with z along the axis of Vzz; Cu2's d orbitals hold 9.74 electrons, and dxy + dx²−y² − (dxz + dyz)/2 − dz² is +0.01, with z along the axis of Vzz; Cu3's d orbitals hold 9.71 electrons, and dxy + dx²−y² − (dxz + dyz)/2 − dz² is −0.01, with z along the axis of Vzz. These counts move charge from anions to cations, so they compare only between sites with like neighbours, and to about 0.03 electron. A positive imbalance makes Vzz more positive, but uneven p orbitals, which aren't counted, often outweigh it.", "At La, Al, Sn1 and Sn2, a coarser mesh of k-points may change the gradient by up to a quarter, or by 0.04 × 10²¹ V/m² where it is small."]}, "run_times": {"this_property": ["r²SCAN single point with electric field gradients, 2 runs (10 atoms): 23 s (968 k-points) and 34 s (1,960 k-points) on 16 vCPUs (AMD EPYC).", "r²SCAN single point (10 atoms, 432 k-points): 54 s on 4 vCPUs (AMD EPYC).", "Together these used 19 vCPU-minutes."]}}